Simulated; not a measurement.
{"property": "hyperfine couplings of a paramagnetic defect, as ESR and ENDOR would see them", "host": "α-quartz SiO₂", "formula": "SiO2", "defect": "P on a site of Si next to an interstitial H", "symbol": "P_Si–H_i", "charge": -1, "spin_S": "1/2", "method": "Every coupling is calculated by DFT, and not measured, in the plane-wave PAW program VASP 6.6.1 (a patched build), with the tensors as in Szász, Hornos, Marsman and Gali (Phys. Rev. B 88, 075202). Each is under its method's name: the screened hybrid HSE06; DD-PBE0, an unscreened hybrid with a share of 1/ε∞ = 0.417 of exact exchange (with ε∞ from r²SCAN in our DFT code); the meta-GGA r²SCAN; or the GGA PBEsol. With less exact exchange a trapped carrier tends to spread further. The cell has 144 sites, on r²SCAN's lattice from our DFT code, with the Γ point alone, a cutoff of 400 eV and the PAW files H, O, P_GW and Si_GW. The starting structure and the spin came from an earlier search over sites, shapes and spins, in r²SCAN and HSE06 in our DFT code. HSE06 relaxed it at that spin, aiming at forces under 0.05 eV/Å. Each method was then made self-consistent at that one structure and spin, from HSE06's orbitals. The contact term includes VASP's perturbative term for the core's polarisation at O, which VASP finds with a GGA's potential in every method. It leaves out the frozen core's polarisation at P and Si. The calculation is scalar-relativistic, with no spin–orbit coupling, and so has no g shift and no orbital term. It has no vibrations either. Nuclear spins, moments and abundances are from EasySpin's table, after Stone (IAEA INDC(NDS)-0658 and 0650).", "lab_check": "For nuclei other than transition-metal guests' own, the method passed its check against 73 measured couplings of 45 centres: HSE06's median error in a coupling's size was 7%, with 65 within 30%. DD-PBE0's was 7%, r²SCAN's 10% and PBEsol's 19%. HSE06's median error in 16 measured quadrupole couplings' sizes was 8%, and 58 of 71 centres had the point group of their source's model. Signs weren't checked, and many of the measured values were read from abstracts or from others' tables. Another 8 measured centres have no finished calculation.", "known_error": "In tests in HSE06 on a few centres, the largest coupling of the atom with the most spin changed by up to 7% in a cell twice as large (5 centres, in SiC, AlN, Si₃N₄ and HfO₂), by up to 3% with a higher cutoff and finer grids (9 centres), and by under 1% when relaxed further (10). In the first two of those tests, weaker couplings changed by up to 11% and 6%. All of those were at the Γ point. For five more centres in smaller cells of InGaZnO₄, In₂O₃ and ZnO, three of them at a mean-value point, the higher cutoff and finer grids changed none by over 4%. In narrower gaps the spin reaches further, and the errors are larger: for Se⁺ in Si, in PBEsol, 512 sites on a mesh changed the nearest Si's coupling by about 20%, and a weaker one by over a factor of two. Each PAW file was tested on a few small radicals or free ions, against all-electron X2C in PySCF in the same functional, with the coupling's operator by our own code. Each isotope below has VASP's error in a for the worst test with s-like spin, and for the worst with pure p or d spin, whose a comes from polarisation alone, where there was such a test. Those errors are percentages of the all-electron HSE06 value, and a positive one lies on the side away from zero. With p or d spin, much of r²SCAN's and PBEsol's difference from HSE06 in a is this error in the core's treatment, so b and the atoms' spins compare the functionals more fairly. The field gradients weren't tested in that way. Quadrupole couplings of B, Zn, Ga, Ge and In may be somewhat off. Searching 61 defects again, with three times the random moves, found a lower state at 7 of their 183 stable charges (4%).", "definitions": "Couplings are for H = S·A·I, with the state's whole spin S, and include the sign of the isotope's magnetic moment. The isotropic part a is the contact term. The axial part b is half of the dipolar principal value of largest size, so an axial tensor has a + 2b along its axis and a − b across it. At g = 2, 28.0 MHz splits a line by 1 mT. Vzz is the electric field gradient's principal value of largest size, and η is |Vxx − Vyy|/|Vzz|. In the methods other than HSE06, b and Vzz are from the principal values whose axes lie nearest to HSE06's. An atom's spin is the net spin, in electrons, of all the space that is nearer to it than to any other atom, so a vacancy's is shared among its neighbours. The parts by angular momentum are those within its PAW sphere, which misses much of a diffuse orbital and can take in some of a neighbour's. Places are in Å from the defect's middle. They and the axes are in the Cartesian frame of the primitive cell below. A small v is a vacancy.", "notes": ["In the search this charge was never the lowest, at any Fermi level in the gap, so it would be seen only out of equilibrium, as after light or irradiation."], "structure_in_HSE06": {"in_words": "One P lies 0.46 Å from a 4-fold site of Si, with 1 H at 1.44 Å and 4 O at 1.67 to 1.77 Å. One H lies between the sites, with 1 P at 1.44 Å and 5 O at 2.21 to 2.59 Å. Those two atoms are 1.44 Å apart.", "atoms_as_element_x_y_z_spin": ["P -0.12 0.67 -0.23 0.51", "H 0.12 -0.67 0.23 0.13", "O 1.38 1.20 0.31 0.00", "O 0.49 0.25 -1.79 0.07", "O -0.83 1.01 1.31 0.09", "O -0.44 2.31 -0.80 0.10"]}, "spin_on_all_atoms_by_element": {"HSE06": {"H": 0.13, "O": 0.34, "P": 0.51, "Si": 0.02}, "DD-PBE0": {"H": 0.13, "O": 0.33, "P": 0.52, "Si": 0.02}, "r²SCAN": {"H": 0.13, "O": 0.34, "P": 0.51, "Si": 0.02}, "PBEsol": {"H": 0.13, "O": 0.36, "P": 0.47, "Si": 0.03}}, "isotopes": {"³¹P": {"I": "1/2", "γ/2π_MHz/T": 17.251, "natural_abundance_percent": 100.0, "tests_on_radicals": {"with s-like spin": {"all_electron_a_in_HSE06_MHz": 1159, "VASP's_error_percent": {"HSE06": 2, "r²SCAN": -4, "PBEsol": 3}}, "with pure p spin": {"all_electron_a_in_HSE06_MHz": 131, "VASP's_error_percent": {"HSE06": 14, "r²SCAN": -21, "PBEsol": 31}}, "VASP's_error_in_b_in_HSE06_percent": -1}}, "¹H": {"I": "1/2", "γ/2π_MHz/T": 42.577, "natural_abundance_percent": 99.9885, "tests_on_radicals": {"with s-like spin": {"all_electron_a_in_HSE06_MHz": 1440, "VASP's_error_percent": {"HSE06": 0, "r²SCAN": 1, "PBEsol": 0}}}}, "¹⁷O": {"I": "5/2", "γ/2π_MHz/T": -5.774, "Q_barn": -0.0256, "natural_abundance_percent": 0.038, "tests_on_radicals": {"with s-like spin": {"all_electron_a_in_HSE06_MHz": -275, "VASP's_error_percent": {"HSE06": 3, "r²SCAN": 15, "PBEsol": 6}}, "with pure p spin": {"all_electron_a_in_HSE06_MHz": -58.8, "VASP's_error_percent": {"HSE06": 5, "r²SCAN": 69, "PBEsol": 19}}, "VASP's_error_in_b_in_HSE06_percent": 2}}, "²⁹Si": {"I": "1/2", "γ/2π_MHz/T": -8.465, "natural_abundance_percent": 4.6832, "tests_on_radicals": {"with s-like spin": {"all_electron_a_in_HSE06_MHz": -416, "VASP's_error_percent": {"HSE06": 1, "r²SCAN": -5, "PBEsol": 2}}, "with pure p spin": {"all_electron_a_in_HSE06_MHz": -145, "VASP's_error_percent": {"HSE06": 3, "r²SCAN": -15, "PBEsol": 8}}, "VASP's_error_in_b_in_HSE06_percent": -1}}}, "about_the_shells": "No symmetry was imposed on the runs. The approximate point group has those of the crystal's operations that keep the nearby atoms within 0.07 Å (0.2 Å in a flexible network, if its bonds match), and the main spins and their couplings within 15%, in HSE06 or on a mesh if one was run. Spins and tensors are averaged over it, since the supercell and its k-point often have less symmetry than the defect. Where they split like nuclei by more than that, the group found is too low. A shell is the nuclei of one element that lie about as far from the defect's middle and whose principal values match within about 5% of the largest, by symmetry or by chance. Its values are their mean, and its place, neighbours and axis are those of one of them. Only the defect's own atoms, those with the most spin and the most strongly coupled are given, and none that lies nearly as close to the defect's image in the next cell. The values are for one frozen structure, whose spin can be gathered on fewer atoms than ESR finds. A real centre that hops or tunnels between like distortions shows their average, and one on another of the host's sites may differ.", "approximate_point_group": "C1", "shells": [{"nucleus": "³¹P", "count": 1, "role": "the defect's own and the one with the most spin in HSE06", "place_Å": "-0.12 0.67 -0.23", "neighbours": "1 H at 1.44 Å and 4 O at 1.67 to 1.77 Å", "spin_on_each_atom": {"HSE06": 0.511, "DD-PBE0": 0.523, "r²SCAN": 0.511, "PBEsol": 0.474}, "spin_in_its_sphere_in_HSE06": {"s": 0.115, "p": 0.183, "d": 0.052}, "isotropic_a_MHz": {"HSE06": 2547, "DD-PBE0": 2596, "r²SCAN": 2530, "PBEsol": 2414}, "axial_b_MHz": {"HSE06": 150, "DD-PBE0": 158, "r²SCAN": 149, "PBEsol": 133}, "principal_values_in_HSE06_MHz": [2847, 2401, 2391], "axis_of_b_in_HSE06": "0.92 0.07 0.40"}, {"nucleus": "¹H", "count": 1, "role": "the defect's own", "place_Å": "0.12 -0.67 0.23", "from_the_nearest_atom_with_the_most_spin_Å": 1.44, "neighbours": "1 P at 1.44 Å", "spin_on_each_atom": {"HSE06": 0.132, "DD-PBE0": 0.131, "r²SCAN": 0.128, "PBEsol": 0.134}, "spin_in_its_sphere_in_HSE06": {"s": 0.045}, "isotropic_a_MHz": {"HSE06": 177, "DD-PBE0": 179, "r²SCAN": 178, "PBEsol": 168}, "axial_b_MHz": {"HSE06": 4.95, "DD-PBE0": 4.83, "r²SCAN": 5.19, "PBEsol": 5.19}, "principal_values_in_HSE06_MHz": [187, 173, 172], "axis_of_b_in_HSE06": "-0.63 0.65 -0.42"}, {"nucleus": "¹⁷O", "count": 1, "place_Å": "-0.44 2.31 -0.80", "from_the_nearest_atom_with_the_most_spin_Å": 1.77, "neighbours": "1 Si at 1.59 Å and 1 P at 1.77 Å", "spin_on_each_atom": {"HSE06": 0.1, "DD-PBE0": 0.1, "r²SCAN": 0.098, "PBEsol": 0.1}, "spin_in_its_sphere_in_HSE06": {"s": 0.01, "p": 0.066}, "isotropic_a_MHz": {"HSE06": -90.9, "DD-PBE0": -92.8, "r²SCAN": -93.9, "PBEsol": -90.0}, "core's_part_of_a_in_HSE06_MHz": 10.5, "axial_b_MHz": {"HSE06": -14.6, "DD-PBE0": -14.8, "r²SCAN": -14.4, "PBEsol": -13.7}, "principal_values_in_HSE06_MHz": [-120, -76.4, -76.3], "axis_of_b_in_HSE06": "0.33 0.94 -0.10", "quadrupole_coupling_eQVzz/h_MHz": {"HSE06": -6.79, "DD-PBE0": -6.89, "r²SCAN": -6.61, "PBEsol": -6.5}, "η_in_HSE06": 0.4}, {"nucleus": "¹⁷O", "count": 1, "place_Å": "0.49 0.25 -1.79", "from_the_nearest_atom_with_the_most_spin_Å": 1.72, "neighbours": "1 Si at 1.59 Å and 1 P at 1.72 Å", "spin_on_each_atom": {"HSE06": 0.07, "DD-PBE0": 0.07, "r²SCAN": 0.071, "PBEsol": 0.07}, "spin_in_its_sphere_in_HSE06": {"s": 0.008, "p": 0.041}, "isotropic_a_MHz": {"HSE06": -71.2, "DD-PBE0": -71.9, "r²SCAN": -75.7, "PBEsol": -70.5}, "core's_part_of_a_in_HSE06_MHz": 6.29, "axial_b_MHz": {"HSE06": -9.76, "DD-PBE0": -9.85, "r²SCAN": -10.0, "PBEsol": -9.25}, "principal_values_in_HSE06_MHz": [-90.8, -61.6, -61.3], "axis_of_b_in_HSE06": "0.89 -0.15 -0.44", "quadrupole_coupling_eQVzz/h_MHz": {"HSE06": -5.75, "DD-PBE0": -5.86, "r²SCAN": -5.59, "PBEsol": -5.45}, "η_in_HSE06": 0.37}, {"nucleus": "¹⁷O", "count": 1, "place_Å": "-0.83 1.01 1.31", "from_the_nearest_atom_with_the_most_spin_Å": 1.73, "neighbours": "1 Si at 1.59 Å and 1 P at 1.73 Å", "spin_on_each_atom": {"HSE06": 0.091, "DD-PBE0": 0.091, "r²SCAN": 0.092, "PBEsol": 0.091}, "spin_in_its_sphere_in_HSE06": {"s": 0.004, "p": 0.065}, "isotropic_a_MHz": {"HSE06": -35.3, "DD-PBE0": -37.8, "r²SCAN": -39.7, "PBEsol": -32.3}, "core's_part_of_a_in_HSE06_MHz": 11.5, "axial_b_MHz": {"HSE06": -14.8, "DD-PBE0": -14.9, "r²SCAN": -15.0, "PBEsol": -14.0}, "principal_values_in_HSE06_MHz": [-64.9, -20.6, -20.4], "axis_of_b_in_HSE06": "0.24 0.20 0.95", "quadrupole_coupling_eQVzz/h_MHz": {"HSE06": -5.45, "DD-PBE0": -5.55, "r²SCAN": -5.29, "PBEsol": -5.15}, "η_in_HSE06": 0.73}, {"nucleus": "²⁹Si", "count": 1, "place_Å": "1.21 -1.10 -2.21", "from_the_nearest_atom_with_the_most_spin_Å": 2.97, "neighbours": "4 O at 1.59 to 1.63 Å", "spin_on_each_atom": {"HSE06": 0.008, "DD-PBE0": 0.007, "r²SCAN": 0.009, "PBEsol": 0.01}, "spin_in_its_sphere_in_HSE06": {"s": 0.001, "p": 0.003, "d": 0.003}, "isotropic_a_MHz": {"HSE06": -13.1, "DD-PBE0": -11.1, "r²SCAN": -13.5, "PBEsol": -17.1}, "axial_b_MHz": {"HSE06": -1.58, "DD-PBE0": -1.49, "r²SCAN": -1.62, "PBEsol": -1.71}, "principal_values_in_HSE06_MHz": [-16.2, -11.8, -11.1], "axis_of_b_in_HSE06": "0.04 1.00 0.04"}, {"nucleus": "²⁹Si", "count": 1, "place_Å": "-2.39 0.99 1.64", "from_the_nearest_atom_with_the_most_spin_Å": 2.96, "neighbours": "4 O at 1.59 to 1.63 Å", "spin_on_each_atom": {"HSE06": 0.002, "DD-PBE0": 0.001, "r²SCAN": 0.002, "PBEsol": 0.004}, "spin_in_its_sphere_in_HSE06": {"s": -0.001, "p": -0.001}, "isotropic_a_MHz": {"HSE06": 6.29, "DD-PBE0": 6.66, "r²SCAN": 6.33, "PBEsol": 5.89}, "axial_b_MHz": {"HSE06": -0.49, "DD-PBE0": -0.47, "r²SCAN": -0.51, "PBEsol": -0.54}, "principal_values_in_HSE06_MHz": [7.07, 6.48, 5.31], "axis_of_b_in_HSE06": "-0.43 -0.09 0.90"}, {"nucleus": "¹⁷O", "count": 1, "place_Å": "-2.87 -1.83 -0.93", "from_the_nearest_atom_with_the_most_spin_Å": 3.78, "neighbours": "2 Si at 1.61 Å", "spin_on_each_atom": {"HSE06": 0.014, "DD-PBE0": 0.014, "r²SCAN": 0.015, "PBEsol": 0.016}, "spin_in_its_sphere_in_HSE06": {"s": 0.001, "p": 0.002}, "isotropic_a_MHz": {"HSE06": -5.55, "DD-PBE0": -5.0, "r²SCAN": -7.14, "PBEsol": -7.93}, "core's_part_of_a_in_HSE06_MHz": 0.22, "axial_b_MHz": {"HSE06": -0.62, "DD-PBE0": -0.63, "r²SCAN": -0.72, "PBEsol": -0.53}, "principal_values_in_HSE06_MHz": [-6.79, -4.94, -4.91], "axis_of_b_in_HSE06": "0.61 0.78 0.17", "quadrupole_coupling_eQVzz/h_MHz": {"HSE06": -5.47, "DD-PBE0": -5.56, "r²SCAN": -5.21, "PBEsol": -5.19}, "η_in_HSE06": 0.16}], "agreement_between_methods": {"about": "Each is against HSE06. The overlap is 1 − Σ|s − s′|/Σ(|s| + |s′|) over all atoms, and is 1 where their spins are the same. The counts and the mean are over the shells above that have a principal value of 5 MHz or more in HSE06, and the mean is of the changes' sizes, in the principal value whose axis lies nearest to that of HSE06's largest.", "DD-PBE0": {"overlap_of_the_atoms'_spins": 0.99, "shells_with_the_same_sign_of_a": "8 of 8", "same_strongest_shell": true, "mean_change_in_the_largest_principal_value_percent": 4}, "r²SCAN": {"overlap_of_the_atoms'_spins": 0.99, "shells_with_the_same_sign_of_a": "8 of 8", "same_strongest_shell": true, "mean_change_in_the_largest_principal_value_percent": 6}, "PBEsol": {"overlap_of_the_atoms'_spins": 0.96, "shells_with_the_same_sign_of_a": "8 of 8", "same_strongest_shell": true, "mean_change_in_the_largest_principal_value_percent": 11}}, "host_crystal": {"space_group": "P3_221", "primitive_cell_Å": ["4.9192 0.0000 0.0000", "-2.4596 4.2602 0.0000", "0.0000 0.0000 5.4160"], "supercell_matrix": [[-2, 1, 0], [-2, -3, 0], [2, 1, 2]], "nearest_image_Å": 13}, "run_times": ["a rough start in PBEsol or PBEsol+U, an HSE06 relaxation, and the couplings in HSE06 and then in the three other methods, in VASP (145 atoms): 4,891 s on 16 vCPUs (AMD EPYC)."]}